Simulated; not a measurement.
{"formula": "Sc4Mo2Zn3C3", "space_group": "C2/c", "property": "Bader charges", "method": {"name": "r²SCAN, with Bader's analysis of the density", "program": "our DFT code", "known_error": "In our tests on over 100 crystals, our DFT code's and VASP's mean charges of an element differed by 0.01 e in the median, and by about 0.3 e at most, in perchlorates, where our DFT code's match a calculation with all the electrons."}, "notes": ["A Bader charge is not an oxidation state: in a salt it's usually smaller, and in an alloy it also counts how the atoms share the space.", "Our own script averages the atoms' charges, and gives any maximum of the density on a bond between two like atoms of a non-metal or metalloid to those atoms.", "Electrons between the atoms, as in an electride, count as an atom's unless the density has a maximum there."], "structure": {"cell": {"a": 9.656, "b": 5.611, "c": 14.022, "beta": 104.65}, "sites": [["Sc", "8f", 0.1178, 0.07, 0.0973], ["Sc", "8f", 0.2081, 0.092, 0.4027], ["Mo", "8f", 0.0634, 0.411, 0.9294], ["Zn", "4e", 0, 0.8413, 0.25], ["Zn", "8f", 0.1289, 0.4543, 0.248], ["C", "4c", 0.25, 0.25, 0], ["C", "8f", 0.0791, 0.2614, 0.4998]], "relaxed_in": "r²SCAN", "starting_structure": "a calculated one from the Open Quantum Materials Database"}, "values": {"mean_charges_e": {"Sc": 1.61, "Mo": 0.79, "Zn": -0.83, "C": -1.84}, "mean_basin_volumes_Å3": {"Sc": 10.9, "Mo": 15.7, "Zn": 22.6, "C": 13.6}}, "ground_state": {"method": "r²SCAN", "program": "our DFT code", "energy_above_hull_meV_per_atom": 46, "magnetic_order": "none"}, "run_times": {"this_property": ["Our DFT code, r²SCAN single point with Bader charges (24 atoms, 243 k-points): 30 s on 16 vCPUs (AMD EPYC)."]}}